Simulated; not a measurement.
{"property": "binding of a point defect to a dislocation", "host": "GaAs", "host_structure": "zinc-blende", "dislocation": "30° Shockley partial", "burgers_vector": "1/6⟨112⟩, 2.31 Å long", "line": "⟨110⟩", "glide_plane": "{111}", "core": "Ga core", "form": "glide set, with its core atoms paired along the line", "defect": "Cu in place of Ga", "series": ["Substitutes for Ga, and its vacancy, at the 30° Shockley partial (Ga core) in GaAs, by defect", "Cu in place of Ga at the dislocations of GaAs, by dislocation"], "definition": "The defect's energy in the perfect crystal less that at its best place found at the core, each over the same cell without it, so that a positive value means attraction. The defect is defined by the atoms added and removed, and may take any shape. The main value has the Fermi level at the middle of each method's own gap, and on each side the charge that HSE06 makes stable there, among those found. The cores' own bands keep their filling.", "cell": "A periodic cell of 576 atoms, 16.0 Å long along the line, has two straight dislocations of opposite sign, joined by a ribbon of intrinsic stacking fault. Each lies 19 Å from the nearest other, and the cell was strained to cancel its mean stress, except along the line. The two cores are chemically unlike, and can carry opposite charges, which shifts each one's electrostatic potential. One dislocation takes the defect.", "method": "Plane-wave PAW DFT in our DFT code, at 0 K, with no vibrations or spin–orbit coupling. Every run has a cutoff of 330 eV (the middle of its fade, and below the program's default for many elements), with our DFT code's larger frozen core for As, and Gaussian smearing of 0.01 eV. r²SCAN relaxed the structures, at its own lattice. The values in HSE06 and a dielectric-dependent r²SCAN hybrid (8.6% exact exchange, which is 1/ε∞ in r²SCAN) are single points on those. Each supercell's energy follows our DFT code's search for lower electronic states, magnetic ones included. The reference is a perfect supercell of 576 atoms with the same length along the line. Forces are under 0.02 eV/Å, at the k-point (¼, ¼, ¼). Charged cells have Kumagai and Oba's correction, with r²SCAN's static permittivity (a mean of 13.7), and the two cells are aligned by the potential at the atoms farthest from the cores. A charge counts only where our own test finds its carriers bound to the defect, and not spread through the cell or along a core. A carrier that only a hybrid's own relaxation would trap is missed.", "search": "At the core the learned potential PET-MAD made 62 relaxations, from unlike sites and from random leaps. At each charge of the main search another learned potential relaxed 40 starts. DFT relaxed 25 structures: the lowest of those and some sites picked for their strain or bonding, and at other charges its own lowest and some with a bond opened, and some for their likeness to the crystal's best. The perfect crystal was searched likewise, with 9 in DFT.", "known_errors": "This kind of calculation missed its small check against measurements. In Si, r²SCAN binds neutral O 44% and neutral B 90% more strongly than measured, and neutral Au 53% more weakly, though measurements average over sites. A weaker check of sites, mostly against images of nitride alloys, passed with 9 of 10: in eight cases in GaN, AlN and diamond (four from one experiment) r²SCAN puts the solute on the observed side of the core, as its size alone would, and in GaN it picks the dislocation that gathers more Al, but not the one that gathers more Mg. Binding energies in other hosts, and the charge levels, are unchecked. In 15 repeats, a cell with 1.8 times the atoms changed r²SCAN's binding by 0.025 eV (3%) on average, and by up to 0.08 eV (20%) for a charged dopant in GaAs. In 5, a longer line changed it by 0.016 eV (1%) on average. In 29 random cases, two searches from different seeds, one twice as wide and neither with exchanges of atoms, gave main values within 0.05 eV in 25. For a vacancy and an interstitial in SiC they differed by 0.6 and 0.7 eV (19 and 66%). In 6 cases the energy at some charge differed by over 0.1 eV, so the other charges and the levels are less sure. On 67 bindings in 14 semiconductors, r²SCAN in VASP differed by 0.024 eV (2%) on average, and at most by 0.18 eV (43%), for Cu in InP. That leaves out five in which VASP ended in another spin state, and those in which it gave no value. In 58 tests of r²SCAN, PBEsol and RPBE on small cells, these settings gave forces within 0.5% of those at 600 eV with the default cores.", "charge": {"at_the_core": 0, "in_the_perfect_crystal": -2}, "binding_energy_eV": {"r²SCAN": 0.72, "HSE06": 0.9, "dielectric-dependent r²SCAN hybrid": 0.8}, "by_charge": {"+3": {"r²SCAN at the core": "3 As at 2.29–2.32 Å, 1.0 μB, but not stable while the clean core is neutral, so the core itself may hold these carriers", "r²SCAN in the perfect crystal": "leaves holes in a band"}, "+2": {"r²SCAN at the core": "3 As at 2.29 Å, 0.0 μB, but not stable while the clean core is neutral, so the core itself may hold these carriers", "r²SCAN in the perfect crystal": "4 As at 2.35–2.38 Å, 0.0 μB, and metastable, as freeing carriers to a band gains 0.09 eV"}, "+1": {"r²SCAN at the core": "3 As at 2.29–2.34 Å, 1.0 μB, but not stable while the clean core is neutral, so the core itself may hold these carriers", "r²SCAN in the perfect crystal": "4 As at 2.36–2.38 Å, 1.0 μB"}, "0": {"r²SCAN at the core": "3 As at 2.28–2.29 Å, 0.0 μB", "r²SCAN in the perfect crystal": "4 As at 2.36–2.37 Å, 0.0 μB", "binding_eV": {"r²SCAN": 1.15, "HSE06": 1.66}}, "−1": {"r²SCAN at the core": "4 As at 2.39–2.45 Å, 1.0 μB, and metastable, as freeing carriers to a band gains 0.10 eV", "r²SCAN in the perfect crystal": "4 As at 2.36–2.37 Å, 1.0 μB"}, "−2": {"r²SCAN at the core": "4 As at 2.37–2.42 Å, 0.0 μB", "r²SCAN in the perfect crystal": "4 As at 2.35 Å, 0.0 μB"}}, "charge_levels": {"about": "Transitions between the charges that count, in eV above the perfect crystal's valence edge, so with no shallow, hydrogen-like ones. HSE06 has only the charges that r²SCAN makes stable in or near its gap, at the core or in the crystal. The core's are given only within the window in which the clean core stays neutral, as judged by the clean array's bands and by opening a bond to trap two carriers.", "r²SCAN": {"crystal's_gap": 0.96, "in_the_perfect_crystal": {"+1/0": 0.01, "0/−1": 0.12, "−1/−2": 0.4}, "window": [0.18, 0.88], "at_the_core": "none found", "binding_eV_with_the_Fermi_level_at_the_window's_ends": [1.13, -0.06]}, "HSE06": {"crystal's_gap": 1.36, "in_the_perfect_crystal": {"0/−1": 0.12, "−1/−2": 0.49}, "window": [0.42, 1.27], "at_the_core": {"0/−2": 1.15}, "binding_eV_with_the_Fermi_level_at_the_window's_ends": [1.38, -0.03]}}, "by_place": {"about": "r²SCAN's binding at each unlike place that it relaxed, with the charge 0 there and in the perfect crystal.", "columns": ["x from the core's middle (Å)", "y", "the clean site's volume (% over the crystal's)", "nearest atoms", "binding (eV)"], "rows": [[0.1, 0.7, -1.0, "3 As at 2.28–2.29 Å", 1.15], [0.1, 0.7, -0.4, "3 As at 2.28–2.29 Å", 1.15], [1.8, -2.8, 4.0, "4 As at 2.36–2.40 Å", 0.65], [3.2, 0.6, 1.4, "4 As at 2.37–2.41 Å", 0.56], [1.9, -2.8, 4.0, "4 As at 2.38–2.47 Å", 0.37], [1.9, -2.7, 5.0, "4 As at 2.39–2.46 Å", 0.36], [-0.9, 3.7, -4.7, "4 As at 2.37–2.40 Å", 0.1], [11.1, -9.4, 0.0, "4 As at 2.35–2.37 Å", 0.1, "between the dislocations"]]}, "structures_in_r²SCAN": {"about": "Of the main states. Atoms are given in Å from the guest, with z along the line, and at the core y normal to {111}. The crystal's nearest neighbours are 2.45 Å apart. A Löwdin charge depends on its basis, and suits only a comparison of the two places.", "clean_core": {"period_ang": 8.02, "in_8.02_ang_of_line": {"rings_of_3_4_5_or_7_atoms": {"5": 3}, "atoms_without_their_four_usual_neighbours": {"Ga bonded to 3 As and 1 Ga": 2}}, "shortest_and_longest_bonds_ang": {"Ga–As": [2.41, 2.56], "Ga–Ga": [2.48, 2.48]}, "least_and_greatest_bond_angle_deg": [88, 129]}, "at_the_core": {"ang_from_the_core's_middle": 0.7, "side": "the extra half-plane's (compressed)", "clean_site's_Voronoi_volume_percent_over_the_crystal's": -1.0, "clean_site's_neighbours": {"As": 3, "Ga": 1}, "electron's_potential_energy_at_the_clean_site_over_the_far_atoms'_eV": 0.65, "nearest_atoms": "3 As at 2.28–2.29 Å", "ang_off_its_site": 0.73, "host_atoms_that_moved_over_0.3_bonds": 0, "Lowdin_charge_e": 0.67, "moment_added_to_the_cell_muB": 0.0, "atoms": ["Cu 0.00 0.00 0.00", "As 1.97 -1.04 -0.49", "As -1.98 -1.02 0.52", "As 0.00 2.29 0.08", "Ga 3.09 -0.23 1.58", "Ga -3.21 -0.23 -1.45", "Ga -1.15 3.15 -1.82", "Ga 2.24 3.13 -0.10", "Ga 0.03 0.01 -3.89", "Ga -1.13 3.11 2.06", "Ga -1.85 -3.44 0.77", "Ga 1.82 -3.47 -0.77", "Ga 3.27 -0.22 -2.35", "Ga -3.29 -0.24 2.38", "As -2.08 -1.06 -3.50", "As 1.92 -1.01 3.63", "As -3.39 2.21 -1.72"]}, "in_the_perfect_crystal": {"nearest_atoms": "4 As at 2.35 Å", "ang_off_its_site": 0.0, "host_atoms_that_moved_over_0.3_bonds": 0, "Lowdin_charge_e": 0.74, "moment_added_to_the_cell_muB": 0.0, "charge_correction_eV": 0.22, "atoms": ["Cu 0.00 0.00 0.00", "As 1.11 -0.79 -1.92", "As 1.11 -0.78 1.92", "As 0.00 2.35 0.00", "As -2.22 -0.78 0.00", "Ga -1.12 3.26 -1.94", "Ga -3.45 -0.03 -1.94", "Ga 0.05 -0.03 -3.96", "Ga -2.33 -3.20 0.00", "Ga -1.12 3.26 1.94", "Ga 2.24 3.26 0.00", "Ga -3.45 -0.03 1.95", "Ga 0.05 -0.03 3.96", "Ga 1.17 -3.20 -2.02", "Ga 1.17 -3.20 2.02", "Ga 3.41 -0.03 2.02", "Ga 3.41 -0.03 -2.02"]}}, "run_times": ["r²SCAN relaxation of the host alone in the dipole's cell, with a search for lower electronic states, in our DFT code (576 atoms): 48 s on one H200.", "a search of a defect's sites and shapes, with the learned potential PET-MAD, 2 runs (576 atoms): 121 to 276 s each on 16 vCPUs (AMD EPYC, Intel Xeon).", "r²SCAN relaxation of the defect in the dipole's cell, with a search for lower electronic states, in our DFT code, 14 runs (576 atoms): 64 to 313 s each on one H200.", "r²SCAN relaxation of the defect in the dipole's cell, with a search for lower electronic states, in our DFT code, 11 runs (576 atoms): 70 to 124 s each on one H100.", "relaxations with a learned potential, and not DFT, 12 runs (576 atoms): 3 to 9 s each on one shared H100.", "r²SCAN relaxation of the host after the guest has left, in the dipole's cell, with a search for lower electronic states, in our DFT code (576 atoms): 334 s on one H100.", "r²SCAN relaxation of the host after the guest has left, in the dipole's cell, with a search for lower electronic states, in our DFT code (576 atoms): 269 s on one H200.", "HSE06 single point of the defect in the dipole's cell, with a search for lower electronic states, in our DFT code, 3 runs (576 atoms): 112 to 155 s each on one H200.", "HSE06 single point of the host alone in the dipole's cell, with a search for lower electronic states, in our DFT code (576 atoms): 93 s on one H100.", "HSE06 single point of the defect in the dipole's cell, with a search for lower electronic states, in our DFT code (576 atoms): 121 s on one H100.", "r²SCAN relaxation of carriers that the clean core traps, in the dipole's cell, with a search for lower electronic states, in our DFT code, 2 runs (576 atoms): 45 to 261 s each on one H200.", "HSE06 single point of carriers that the clean core traps, in the dipole's cell, with a search for lower electronic states, in our DFT code (576 atoms): 93 s on one H200.", "dielectric-dependent r²SCAN hybrid single point of the defect in the dipole's cell, with a search for lower electronic states, in our DFT code (576 atoms): 144 s on one H100.", "dielectric-dependent r²SCAN hybrid single point of the host alone in the dipole's cell, with a search for lower electronic states, in our DFT code (576 atoms): 113 s on one H200.", "r²SCAN relaxation of the host alone in the perfect supercell, with a search for lower electronic states, in our DFT code (576 atoms): 41 s on one H100.", "r²SCAN relaxation of the defect in the perfect supercell, with a search for lower electronic states, in our DFT code, 5 runs (576 atoms): 65 to 172 s each on one H200.", "r²SCAN relaxation of the defect in the perfect supercell, with a search for lower electronic states, in our DFT code, 4 runs (576 atoms): 64 to 210 s each on one H100.", "HSE06 single point of the defect in the perfect supercell, with a search for lower electronic states, in our DFT code, 2 runs (576 atoms): 793 to 1,177 s each on one H100.", "HSE06 single point of the host alone in the perfect supercell, with a search for lower electronic states, in our DFT code (576 atoms): 87 s on one H200.", "HSE06 single point of the defect in the perfect supercell, with a search for lower electronic states, in our DFT code, 3 runs (576 atoms): 114 to 195 s each on one H200.", "dielectric-dependent r²SCAN hybrid single point of the defect in the perfect supercell, with a search for lower electronic states, in our DFT code (576 atoms): 141 s on one H100.", "dielectric-dependent r²SCAN hybrid single point of the host alone in the perfect supercell, with a search for lower electronic states, in our DFT code (576 atoms): 114 s on one H200."]}